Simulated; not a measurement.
{"formula": "CoV2O6", "space_group": "C2/m", "property": "Bader charges", "method": {"name": "r²SCAN+U (U = 2.3 eV on Co and 1 eV on V), with Bader's analysis of the density", "program": "our DFT code", "known_error": "In our tests on over 100 crystals, our DFT code's and VASP's mean charges of an element differed by 0.01 e in the median, and by about 0.3 e at most, in perchlorates, where our DFT code's match a calculation with all the electrons."}, "notes": ["Sites are numbered by element in the order of the structure's list, and are given only where an element's atoms differ by 0.05 e or more.", "A Bader charge is not an oxidation state: in a salt it's usually smaller, and in an alloy it also counts how the atoms share the space.", "Our own script averages the atoms' charges, and gives any maximum of the density on a bond between two like atoms of a non-metal or metalloid to those atoms.", "The remaining notes are on the crystal's structure and ground state.", "In our tests on oxides, the gap in r²SCAN with a U missed measured ones by 0.5 eV on average, and was about as often too wide as too narrow.", "r²SCAN+U can choose the wrong magnetic order, or give one to a crystal that really has none."], "caution": "The crystal's structure or ground state is in some doubt; see the notes after the results.", "values": {"mean_charges_e": {"Co": 1.52, "V": 2.33, "O": -1.03}, "charges_of_unlike_sites_e": {"O1": -0.98, "O2": -1.11, "O3": -1.0}, "mean_basin_volumes_Å3": {"Co": 9.4, "V": 6.7, "O": 12.9}}, "structure": {"cell": {"a": 9.269, "b": 3.464, "c": 6.7, "beta": 110.84}, "sites": [["Co", "2a", 0, 0, 0], ["V", "4i", 0.1973, 0, 0.6609], ["O", "4i", 0.0408, 0, 0.7285], ["O", "4i", 0.3066, 0, 0.4343], ["O", "4i", 0.35, 0, 0.888]], "relaxed_in": "r²SCAN+U (U = 2.3 eV on Co and 1 eV on V)", "starting_structure": "a calculated one from the Materials Project"}, "ground_state": {"method": "r²SCAN+U", "program": "our DFT code", "energy_above_hull_meV_per_atom": 0, "magnetic_order": "antiferromagnetic", "kind_of_order_is_decided_in_this_method": false}, "notes_on_the_results": {"notes": ["The remaining notes are on the crystal's structure and ground state.", "The magnetic order is undecided, since the lowest states are too close to rank with confidence.", "The gap depends on the order: in r²SCAN+U and on the same k-points, another state, with a net moment of 3.0 μB per formula unit, has a gap that is 0.09 eV narrower."]}, "run_times": {"this_property": ["Our DFT code, r²SCAN+U single point with Bader charges (18 atoms, 242 k-points, spin-polarised): 38 s on 16 vCPUs (AMD EPYC)."]}}